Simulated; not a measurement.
{"material": "amorphous Al₆₄Y₃₆ oxide", "family": "silicate glasses and oxynitrides", "design": {"base": "Al", "second": "Y", "second_percent": 36, "third": null, "third_percent": 0, "fourth": null, "fourth_percent": 0, "nitrogen": 0}, "nominal_atomic_percent": {"Al": 25.6, "O": 60.0, "Y": 14.4}, "method": "One cell of this glass, which learned potentials quenched from the melt and DFT then relaxed. One cell's values scatter about the glass's. Springs kept the hot anions from pairing. So fast a quench leaves more disorder than a real glass has, and the composition may really crystallise or unmix. VASP then calculated the cells in r²SCAN+rVV10 at one k-point, without spin. A learned potential proposes how the ions follow a strain or a field, and directions in which it slides are pinned. That can leave one cell's modulus a fifth too high. The moduli are Voigt's averages, an upper bound. Neighbours are counted within 1.32 times the cation's usual distance to its three nearest anions, and their means are over the cations. The mean bond length averages each kind of bond's median. The formation energy is from the elements' crystals and molecules, with no correction. The electrons' responses are plain r²SCAN's. The spectrum is of independent electrons on a finer mesh, with the empty bands raised by HSE06's shift. Tauc's line is fitted where α is 30,000 to 200,000 per cm, and no gap is given where it ends well below the cells' lowest transitions. The index is at 633 nm, from ε∞ in a finite field, with that spectrum's dispersion.", "check_against_measurements": {"summary": "Against measurements on dense films and bulk glasses of oxides and oxynitrides, this method's mean error, and its root-mean-square error in a change, were: density 1% low and 5% (45 cases); Young's modulus 18% low and 21% (29 cases); index 1% high and 3% (34 cases); dielectric constant κ 3% low and 37% (76 cases); Tauc gap 13% low and 23% (31 cases, and 1 with no value). Over amorphous materials of all sorts, they were 1% high and 2% for 50 bond lengths, and 1% high and 13% for 53 coordination numbers. No formation energy or thermal conductivity was compared.", "properties": {"density": {"bar": "met", "least_change_taken_as_resolved": "12%"}, "Young's modulus": {"bar": "missed, with an error in a change of 21% (23% among films), against a bar of 11% and 64% for predicting no change", "least_change_taken_as_resolved": "26%"}, "refractive index": {"bar": "missed, with an error in a change of 4.1% among films, against a bar of 3.5% and 19% for predicting no change", "least_change_taken_as_resolved": "7%"}, "dielectric constant κ": {"bar": "missed, with an error in a change of 37% (45% among films), against a bar of 15% and 90% for predicting no change", "least_change_taken_as_resolved": "45%"}, "Tauc gap": {"bar": "missed, with an error in a change of 23%, against a bar of 9% and 39% for predicting no change", "least_change_taken_as_resolved": "26%"}, "mean bond length": {"bar": "missed, with an error in a change of 2.7% among films, against a bar of 2% and 22% for predicting no change", "least_change_taken_as_resolved": "4%"}, "mean coordination number": {"bar": "missed, with an error in a change of 13% (15% among films), against a bar of 10% and 69% for predicting no change", "least_change_taken_as_resolved": "17%"}}}, "atoms_in_the_cell": {"Al": 25, "O": 60, "Y": 15}, "density_g_per_cm3": 4.065, "youngs_modulus_gpa": 115.649, "mean_coordination": 5.1, "mean_bond_length_angstrom": 2.032, "formation_energy_ev_per_atom": -3.475, "static_dielectric_constant": 15.604, "refractive_index": 1.811, "tauc_gap_ev": 5.748, "bulk_modulus_gpa": 95.427, "shear_modulus_gpa": 44.548, "electronic_dielectric_constant": 3.214, "hse06_gap_between_levels_at_gamma_ev": 5.282, "failures": [], "structure_from_the_learned_potential": {"cubic_cell_side_angstrom": 10.662, "positions_angstrom": {"Al": [[2.227, 6.896, 7.158], [0.329, 3.047, 10.423], [2.401, 10.048, 3.212], [8.75, 4.674, 0.523], [7.459, 7.48, 6.692], [4.324, 7.229, 10.501], [3.1, 2.458, 0.754], [5.041, 0.899, 2.523], [7.101, 1.705, 4.536], [5.002, 3.924, 3.184], [6.006, 8.817, 2.201], [3.729, 9.726, 7.729], [0.505, 0.836, 1.467], [5.045, 7.138, 7.576], [8.043, 9.197, 4.206], [6.777, 9.905, 8.787], [7.361, 7.213, 9.538], [1.424, 7.192, 10.013], [9.008, 3.849, 5.557], [5.35, 2.208, 8.867], [5.165, 9.882, 4.848], [1.695, 7.592, 2.308], [4.093, 1.605, 6.065], [10.47, 3.766, 2.728], [2.526, 5.093, 1.505]], "O": [[7.67, 8.301, 2.631], [4.247, 4.503, 4.68], [10.052, 4.522, 10.053], [9.198, 4.867, 2.231], [10.356, 2.506, 1.41], [7.485, 8.845, 10.162], [6.021, 5.179, 2.465], [0.648, 7.869, 7.033], [3.83, 5.569, 0.087], [6.051, 6.481, 6.214], [6.828, 10.458, 4.706], [6.315, 8.58, 7.495], [10.608, 0.656, 6.767], [1.384, 3.872, 7.361], [4.338, 10.506, 6.269], [7.627, 3.309, 0.464], [7.438, 4.299, 4.822], [2.959, 8.034, 9.774], [5.701, 2.156, 5.682], [10.489, 1.95, 9.15], [3.774, 3.681, 1.933], [3.877, 0.98, 1.318], [8.335, 6.846, 8.081], [5.612, 6.82, 9.294], [2.099, 9.237, 1.628], [3.921, 2.169, 7.76], [8.446, 10.115, 8.03], [0.015, 8.216, 9.941], [5.849, 2.318, 3.147], [8.198, 7.694, 5.151], [9.752, 10.554, 1.052], [3.066, 6.436, 2.654], [1.585, 6.096, 8.655], [4.038, 0.051, 3.719], [1.413, 4.373, 2.808], [8.397, 1.445, 3.276], [2.132, 8.52, 4.067], [1.172, 0.655, 3.083], [4.885, 8.317, 1.024], [6.314, 10.542, 1.908], [3.606, 8.105, 7.012], [9.884, 5.514, 5.54], [2.2, 10.323, 8.392], [7.773, 6.103, 0.178], [4.865, 10.013, 9.048], [8.783, 3.867, 7.332], [8.419, 1.994, 5.715], [5.872, 3.888, 8.566], [4.379, 2.776, 10.218], [1.421, 6.443, 0.887], [1.713, 1.266, 0.257], [10.363, 3.233, 4.42], [2.48, 1.997, 5.536], [1.944, 3.757, 0.096], [3.904, 5.729, 7.373], [10.588, 7.566, 2.688], [9.699, 9.59, 4.423], [1.995, 6.229, 5.525], [6.74, 1.133, 9.037], [5.34, 8.411, 3.896]], "Y": [[8.683, 1.684, 7.876], [9.381, 8.435, 1.045], [10.166, 5.396, 7.871], [1.536, 1.701, 7.666], [3.122, 4.366, 8.825], [0.074, 7.568, 4.902], [3.878, 6.814, 4.53], [5.809, 4.524, 0.226], [10.199, 0.975, 4.654], [7.781, 5.96, 3.499], [10.519, 9.514, 8.15], [1.81, 4.073, 5.063], [5.847, 4.294, 6.407], [8.008, 1.286, 1.253], [3.178, 10.11, 10.567]]}}, "structure_relaxed_by_dft": {"cubic_cell_side_angstrom": 10.663, "positions_angstrom": {"Al": [[2.235, 6.879, 7.157], [0.327, 3.053, 10.432], [2.402, 10.052, 3.208], [8.754, 4.687, 0.527], [7.46, 7.491, 6.699], [4.321, 7.224, 10.518], [3.103, 2.46, 0.76], [5.04, 0.898, 2.522], [7.103, 1.704, 4.528], [5.015, 3.928, 3.175], [6.017, 8.819, 2.2], [3.729, 9.719, 7.728], [0.502, 0.84, 1.459], [5.044, 7.122, 7.588], [8.053, 9.209, 4.207], [6.77, 9.912, 8.796], [7.359, 7.226, 9.541], [1.425, 7.2, 10.007], [9.0, 3.85, 5.547], [5.353, 2.196, 8.882], [5.166, 9.873, 4.847], [1.694, 7.592, 2.31], [4.096, 1.591, 6.075], [10.471, 3.773, 2.734], [2.525, 5.095, 1.501]], "O": [[7.682, 8.319, 2.632], [4.259, 4.5, 4.676], [10.059, 4.533, 10.059], [9.2, 4.872, 2.236], [10.363, 2.515, 1.418], [7.487, 8.856, 10.166], [6.027, 5.193, 2.457], [0.655, 7.854, 7.031], [3.826, 5.564, 0.098], [6.063, 6.469, 6.236], [6.828, 10.458, 4.699], [6.305, 8.567, 7.524], [10.592, 0.672, 6.784], [1.382, 3.871, 7.36], [4.339, 10.494, 6.268], [7.632, 3.32, 0.464], [7.429, 4.281, 4.798], [2.969, 8.032, 9.775], [5.703, 2.141, 5.681], [10.476, 1.961, 9.161], [3.77, 3.682, 1.94], [3.868, 0.976, 1.323], [8.345, 6.864, 8.092], [5.611, 6.805, 9.313], [2.091, 9.24, 1.623], [3.929, 2.171, 7.763], [8.423, 10.116, 8.001], [0.024, 8.235, 9.931], [5.854, 2.317, 3.141], [8.185, 7.706, 5.152], [9.747, 10.561, 1.046], [3.064, 6.44, 2.651], [1.589, 6.096, 8.658], [4.042, 0.038, 3.716], [1.414, 4.38, 2.803], [8.406, 1.429, 3.272], [2.134, 8.52, 4.06], [1.171, 0.655, 3.076], [4.89, 8.32, 1.026], [6.314, 10.546, 1.904], [3.607, 8.094, 7.024], [9.845, 5.524, 5.533], [2.197, 10.318, 8.386], [7.787, 6.12, 0.18], [4.864, 10.043, 9.043], [8.774, 3.872, 7.325], [8.418, 2.001, 5.709], [5.881, 3.877, 8.568], [4.382, 2.779, 10.225], [1.42, 6.451, 0.88], [1.709, 1.278, 0.248], [10.367, 3.243, 4.426], [2.48, 1.979, 5.548], [1.945, 3.76, 0.097], [3.897, 5.72, 7.376], [10.586, 7.565, 2.686], [9.712, 9.59, 4.453], [1.995, 6.213, 5.524], [6.75, 1.131, 9.061], [5.345, 8.402, 3.894]], "Y": [[8.679, 1.692, 7.878], [9.387, 8.435, 1.035], [10.165, 5.399, 7.864], [1.526, 1.699, 7.686], [3.117, 4.357, 8.824], [0.07, 7.556, 4.899], [3.882, 6.806, 4.526], [5.818, 4.536, 0.195], [10.206, 0.975, 4.658], [7.781, 5.971, 3.504], [10.501, 9.507, 8.126], [1.837, 4.055, 5.053], [5.861, 4.278, 6.409], [8.0, 1.292, 1.242], [3.177, 10.115, 10.564]]}}, "run_times": ["melt and quench on the learned potential PET-MAD-S 1.6 (with VASP's single points, to correct its pressure), 6 runs (100 atoms): 6,286 to 6,564 s each on 4 vCPUs (AMD EPYC).", "r²SCAN+rVV10 relaxation in VASP, 6 runs (100 atoms): 388 to 1,142 s each on 16 vCPUs (AMD EPYC).", "r²SCAN response to a field in VASP, 4 runs (100 atoms): 1,423 to 3,495 s each on 16 vCPUs (AMD EPYC).", "r²SCAN+rVV10 force constants in VASP, 4 runs (100 atoms): 542 to 680 s each on 16 vCPUs (AMD EPYC).", "r²SCAN+rVV10 elastic constants in VASP, 6 runs (100 atoms): 676 to 1,004 s each on 16 vCPUs (AMD EPYC, Intel Xeon).", "HSE06 levels in VASP, 4 runs (100 atoms): 128 to 285 s each on 16 vCPUs (AMD EPYC, Intel Xeon).", "r²SCAN optical spectrum in VASP, 4 runs (100 atoms): 682 to 704 s each on 16 vCPUs (AMD EPYC)."]}